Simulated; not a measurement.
{"formula": "Ti6Pd5Al", "space_group": "Immm", "property": "plasma frequency and Fermi velocity", "method": {"name": "r²SCAN", "program": "The DFT code and BoltzTraP2 26.3.1", "known_error": "In our tests on 28 metals, its plasma frequencies missed the measured ones by 13% in the median and were mostly too high, most of all in the magnets Fe and FeSn, at 1.7 and 2.6 times the measured."}, "notes": ["BoltzTraP2 interpolated the bands from 1734 irreducible k-points. The sums over the Fermi surface are at 300 K, without spin–orbit coupling. The plasma frequency is Drude's, unscreened. All electrons are taken to have one mean free path λ, which isn't calculated. Correlations that make electrons heavier are left out.", "These are the figures of the magnetic order that is given, and can change much with that order.", "The remaining notes are on the crystal's structure and ground state.", "r²SCAN can give a metal moments that are too large, or that the real one lacks, and can choose the wrong order."], "structure": {"cell": {"a": 3.947, "b": 7.967, "c": 11.852}, "sites": [["Ti", "4g", 0, 0.2397, 0], ["Ti", "8l", 0, 0.2561, 0.3318], ["Pd", "2b", 0, 0.5, 0.5], ["Pd", "4i", 0, 0, 0.1714], ["Pd", "4j", 0.5, 0, 0.3423], ["Al", "2c", 0.5, 0.5, 0]], "relaxed_in": "r²SCAN", "starting_structure": "a calculated one from the Alexandria database"}, "values": {"plasma_frequency_eV": 3.64, "rms_fermi_velocity_1e5_m_per_s": 3.15, "resistivity_times_mean_free_path_1e-16_ohm_m2": 12.6, "lowest_plasma_frequency_eV": 3.17, "highest_plasma_frequency_eV": 3.95, "resistivity_times_mean_free_path_along_best_axis_1e-16_ohm_m2": 11.3, "resistivity_times_mean_free_path_along_worst_axis_1e-16_ohm_m2": 15.1}, "ground_state": {"method": "r²SCAN", "program": "dft", "energy_above_hull_meV_per_atom": 42, "magnetic_order": "antiferromagnetic"}, "notes_on_the_results": {"notes": ["The plasma frequency is 3.95 eV along b, 3.74 along a and 3.17 along c, with a root mean square of 3.64. On their own k-mesh, these sums have 0.79 states per eV and atom at the Fermi level.", "The resistivity times λ is 11.3 × 10⁻¹⁶ Ω m² along a, 12.1 along b and 15.1 along c, with a harmonic mean of 12.6."]}, "run_times": {"this_property": ["r²SCAN single point with band energies, 21 runs (24 atoms, 270 k-points, spin-polarised): from 56 s (bands at 108 k-points) to 5.2 min (bands at 247 k-points) on 16 vCPUs, summing to 45 min.", "BoltzTraP2, band interpolation and Boltzmann transport, 5 runs (24 atoms): from 6 s (28 bands, 48 irreducible k-points) to 35 s (32 bands, 1,734 irreducible k-points) on 4 vCPUs (AMD EPYC), summing to 70 s.", "Together these used 12 vCPU-hours."]}}